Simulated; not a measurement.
{"formula": "Ac4N2Te2S", "space_group": "C2/m", "property": "relaxed structure and formation energy", "method": {"name": "r²SCAN+rVV10", "program": "dft", "known_error": "On compounds with a large volume per atom in our tests, it missed measured formation enthalpies by 0.06 eV per atom and volumes by 1.7% on average."}, "notes": ["A learned potential took the relaxation's first steps, and DFT finished it. No distortion of lower symmetry was looked for, except any that an order of spins or orbitals brings, so the crystal may be unstable against one.", "The values with spin–orbit coupling rest on a further run, with no atom moved. All the others leave it out.", "The hull is built from a list of measured and predicted phases of these elements, in the same method. Most of those were relaxed by a learned potential and then loosely by DFT, which in a few left the potential's cell as it was.", "A label such as Ac1 counts that element's sites, in the structure's order.", "Our list of phases has no other structure of this formula, so none was compared.", "Actinium has no stable isotope, so this crystal is radioactive.", "Without spin–orbit coupling, a narrow gap in r²SCAN+rVV10 of a compound of Sb, Te, Hg or Tl can be too wide as well as too narrow."], "values": {"formation_energy_eV_per_atom": -1.971, "energy_above_hull_meV_per_atom": 0, "cohesive_energy_eV_per_atom": 5.64, "band_gap_eV": 1.09, "gap_is_direct": false, "least_direct_gap_eV": 1.1, "density_g_per_cm3": 7.74, "volume_Å3_per_atom": 29.17, "magnetic_order": "none", "formation_energy_with_spin_orbit_eV_per_atom": -1.963, "band_gap_with_spin_orbit_eV": 0.99, "least_direct_gap_with_spin_orbit_eV": 1.0, "dimensions_of_bonding": 3, "is_polar": false, "nearest_neighbours_Å": {"Ac–N": 2.32, "Ac–S": 3.03, "Ac–Te": 3.49}, "neighbours": {"Ac1": "3 N (1 at 2.51 and 2 at 2.54 Å), 1 S at 3.25 Å and 3 Te (2 at 3.61 and 1 at 3.63 Å)", "Ac2": "1 N at 2.32 Å, 2 S at 3.03 Å, 4 Te (2 at 3.49 and 2 at 3.65 Å) and 4 Ac (1 at 3.95, 1 at 3.99 and 2 at 4.09 Å)", "N": "4 Ac (1 at 2.32, 1 at 2.51 and 2 at 2.54 Å)", "Te": "7 Ac at 3.49 to 3.65 Å", "S": "6 Ac (4 at 3.03 and 2 at 3.25 Å)"}, "shortest_distances_of_other_pairs_Å": {"Ac–Ac": 3.84}, "lowest_mixture_of_other_formulas": [{"formula": "Ac4N2Te3", "space_group": "Pnma", "share_of_atoms": 0.667, "formation_energy_eV_per_atom": -1.861, "structure_is_by_analogy": true}, {"formula": "Ac4N2S3", "space_group": "C2/c", "share_of_atoms": 0.333, "formation_energy_eV_per_atom": -2.144, "structure_is_by_analogy": true}], "energy_above_that_mixture_meV_per_atom": -16}, "structure": {"cell": {"a": 16.313, "b": 4.311, "c": 7.91, "beta": 109.28}, "sites": [["Ac", "4i", 0.2108, 0, 0.1595], ["Ac", "4i", 0.465, 0, 0.2358], ["N", "4i", 0.3282, 0, 0.0193], ["Te", "4i", 0.1301, 0, 0.5362], ["S", "2a", 0, 0, 0]], "relaxed_in": "r²SCAN+rVV10", "before_relaxation": {"source": "a calculated one from the Alexandria database", "space_group": "C2/m", "cell": {"a": 16.435, "b": 4.326, "c": 7.977, "beta": 109.47}, "sites": [["Ac", "4i", 0.2113, 0, 0.1581], ["Ac", "4i", 0.4644, 0, 0.2345], ["N", "4i", 0.3276, 0, 0.0196], ["Te", "4i", 0.1289, 0, 0.5361], ["S", "2a", 0, 0, 0]]}}, "notes_on_the_results": {"notes": ["Through its 3 N, 3 Te and 1 S, Ac1 shares a face with 1 Ac, edges with 11 Ac, and corners with 7 Ac. Through its 1 N, 4 Te and 2 S, Ac2 shares faces with 4 Ac, edges with 8 Ac, and corners with 8 Ac.", "The formation energy is relative to fcc Ac, N₂ molecules, trigonal Te and orthorhombic S₈.", "The relaxed crystal is itself among the listed phases, one from Alexandria.", "No moments survive from a start with parallel spins.", "The band gap is indirect, from Γ to the zone-boundary point k = (1, 0, 0). The least direct gap lies at Γ. Here k is in the reciprocal axes of the conventional cell."]}, "run_times": {"relaxation_and_ground_state": ["The learned potential PET-MAD, first guess at the structure, which DFT may not use (9 atoms): 13 s on 4 vCPUs (AMD EPYC).", "r²SCAN+rVV10 single point, 3 runs (9 atoms): from 19 s (24 k-points) to 56 s (36 k-points, spin-polarised) on 4 vCPUs (Intel Xeon), summing to 1.9 min.", "r²SCAN+rVV10 relaxation (9 atoms, 36 k-points, 6 steps): 2.8 min on 4 vCPUs (Intel Xeon).", "r²SCAN+rVV10 single point with band energies (9 atoms, 36 k-points, bands at 60 k-points): 10 s on 16 vCPUs (AMD EPYC).", "r²SCAN+rVV10 single point with band energies (9 atoms, 36 k-points, bands at 10 k-points): 24 s on 4 vCPUs (Intel Xeon).", "r²SCAN+rVV10+SOC single point with band energies (9 atoms, 24 k-points, bands at 11 k-points): 40 s on 16 vCPUs (AMD EPYC).", "Together these used 35 vCPU-minutes."]}}